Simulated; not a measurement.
{"formula": "Cs2TaI5Cl", "space_group": "I4mm", "property": "altermagnetism and spin splitting", "method": {"name": "r²SCAN+rVV10", "program": "dft", "known_error": "Its classing of a given order agreed with a second analysis for all 137 antiferromagnets in our tests, so it is as sure as the calculated order and structure."}, "notes": ["In the calculated order, spins are opposed in half of the Ta–Ta pairs at 7.94 Å and in all at 8.27 Å. The real crystal's pattern can be another.", "The values leave out spin–orbit coupling.", "The remaining notes are on the crystal's structure and ground state.", "Without a U, the gap in r²SCAN+rVV10 of a compound with moments on an open d shell can be several times too narrow.", "The magnetic orders were compared without spin–orbit coupling, which is strong on Ta, and can change which is lowest.", "r²SCAN+rVV10 can choose the wrong magnetic order, or give one to a crystal that really has none."], "values": {"is_altermagnet": false, "largest_spin_moment_within_a_sphere_μB": 0.51}, "structure": {"cell": {"a": 8.266, "c": 10.747}, "sites": [["Cs", "4b", 0, 0.5, 0], ["Ta", "2a", 0, 0, 0.2451], ["I", "2a", 0, 0, 0.5028], ["I", "8c", 0.2414, 0.2414, 0.25], ["Cl", "2a", 0, 0, 0.0265]], "relaxed_in": "r²SCAN+rVV10", "starting_structure": "a calculated one from the Alexandria database"}, "ground_state": {"method": "r²SCAN+rVV10", "program": "dft", "energy_above_hull_meV_per_atom": 2, "magnetic_order": "antiferromagnetic"}, "notes_on_the_results": {"notes": ["It isn't an altermagnet, since a translation takes one spin's atoms to the other's, which makes the two spins' bands the same at every k-point. None of the orders that were searched is one."]}}